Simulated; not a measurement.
{"material": "amorphous Ga₀.₉Si₀.₁O₁.₅₅ on GaN", "family": "amorphous insulators on GaN and silicon carbide", "design": {"channel": "GaN", "host": "Ga", "guest": "Si", "share": 0.1, "nitrogen": 0}, "what": "one cell of amorphous Ga₀.₉Si₀.₁O₁.₅₅", "formula": "Ga44O76Si5", "method": "Quenched from the melt with the learned potential PET-MAD, which also gave the vibrations, and relaxed with its cell in r²SCAN (our DFT code). The gap with vibrations is from one snapshot, so its difference from the gap at rest is noisy. A gap is at Γ. It passes over one filled level for every 20 anions, and up to as many empty ones that are spread over fewer than ten atoms. The optical permittivity is from r²SCAN in VASP.", "check_against_measurements": {"summary": "Barriers for holes were compared with 18 photoemission values from three groups, mostly of simple oxides on GaN. A change of insulator within one group's values was 0.63 eV off, against 1.03 eV for predicting no change, but among the metal oxides alone it was hardly better than predicting no change. Barriers for electrons failed the same check (1.6 eV off, no better than no change), and oxynitrides, the interface's own dipole and the other properties are unchecked.", "properties": {"barrier for holes": {"bar": "missed, with an error in a change of 0.63 eV, where 0.5 was allowed and predicting no change gives 1.03", "least_change_taken_as_resolved": "0.65 eV"}}, "failed": {"barrier for electrons": "an error in a change of 1.63 eV, against a bar of 0.50 and 1.60 for predicting no change"}}, "known_limit": "Against 12 measured cases on GaN and SiC, ten of this method's conduction edges were within about 0.8 eV, as often high as low. MgO's was about 3 eV too low, and that of an oxide of Al and Ti 1.5 eV too high. So a change in the barrier for electrons between insulators was no better than predicting none.", "caveats": ["By our own rule, a cell is partly crystallised if its cations' strongest Bragg peak is over half a perfect crystal's. Glassy ones have 0.15 to 0.4 of it, and some lie between.", "The hybrid's gaps of these glasses can miss those of real films by about 2 eV either way. Silica's is 9.9 eV against a measured 8.9 (Afanas'ev and Stesmans, 2000), and MgO's barriers on GaN are 2.3 eV for holes and 0.1 for electrons, against a measured 1.2 and 2.8 (Supardan and colleagues, 2019)."], "quench_ps": 15.3, "partly_crystallised": false, "density_g_cm3": 4.521, "optical_permittivity_zz": 3.109, "gap_ev": {"r2scan": 2.651, "hse06": 3.833, "dielectric_dependent_pbe0": 5.306, "dielectric_dependent_pbe0_with_vibrations": 5.077}, "cations": {"Ga": {"anions_around": 4.477, "median_bond_angstrom": 1.889}, "Si": {"anions_around": 4.0, "median_bond_angstrom": 1.634}}, "largest_force_left_ev_angstrom": 0.049, "structure_from_learned_potential": {"lattice_angstrom": [[11.751, 0.0, 0.0], [0.0, 11.751, 0.0], [0.0, 0.0, 11.751]], "sites_fractional": [["O", 0.2516, 0.4959, 0.2267], ["O", 0.4384, 0.4812, 0.814], ["O", 0.2215, 0.1281, 0.9408], ["O", 0.4338, 0.726, 0.0305], ["O", 0.393, 0.7259, 0.8091], ["O", 0.0886, 0.731, 0.5173], ["O", 0.8708, 0.0826, 0.7434], ["Ga", 0.0951, 0.8278, 0.8993], ["O", 0.252, 0.7551, 0.186], ["O", 0.4479, 0.5777, 0.2579], ["O", 0.0299, 0.1315, 0.2367], ["O", 0.4267, 0.1409, 0.4848], ["O", 0.3651, 0.9743, 0.0379], ["O", 0.442, 0.8633, 0.2633], ["Ga", 0.8883, 0.2038, 0.2905], ["O", 0.9775, 0.4765, 0.0133], ["Ga", 0.5512, 0.9854, 0.7655], ["Ga", 0.3741, 0.0078, 0.549], ["Si", 0.8629, 0.5229, 0.9646], ["Ga", 0.2456, 0.0394, 0.7952], ["O", 0.3774, 0.428, 0.4792], ["Ga", 0.8446, 0.541, 0.6643], ["Ga", 0.3872, 0.4738, 0.6546], ["Ga", 0.2831, 0.8796, 0.2977], ["Ga", 0.5105, 0.2519, 0.7793], ["Si", 0.4714, 0.2754, 0.162], ["Ga", 0.1246, 0.1712, 0.5959], ["O", 0.6092, 0.751, 0.607], ["O", 0.0116, 0.0966, 0.5199], ["Ga", 0.6027, 0.5761, 0.2729], ["Ga", 0.7472, 0.1889, 0.7398], ["Ga", 0.6433, 0.9592, 0.0041], ["O", 0.9438, 0.8877, 0.9011], ["O", 0.458, 0.261, 0.299], ["Ga", 0.7355, 0.4293, 0.4142], ["Si", 0.2373, 0.3675, 0.1767], ["Ga", 0.6042, 0.5994, 0.5731], ["O", 0.7088, 0.9098, 0.758], ["O", 0.2351, 0.8916, 0.8674], ["O", 0.7396, 0.8344, 0.0071], ["Ga", 0.1776, 0.8716, 0.5644], ["O", 0.685, 0.517, 0.6765], ["Ga", 0.249, 0.6835, 0.7438], ["O", 0.8337, 0.5131, 0.8281], ["Si", 0.7065, 0.2149, 0.4869], ["O", 0.8546, 0.046, 0.3198], ["Ga", 0.8239, 0.9768, 0.8495], ["O", 0.4767, 0.925, 0.6371], ["O", 0.6591, 0.0916, 0.4596], ["O", 0.9323, 0.8566, 0.1779], ["Ga", 0.5947, 0.8348, 0.246], ["Ga", 0.1189, 0.4434, 0.7151], ["O", 0.5994, 0.1297, 0.7253], ["Ga", 0.9357, 0.0065, 0.6153], ["Ga", 0.3755, 0.1244, 0.9681], ["O", 0.4526, 0.6081, 0.6042], ["O", 0.599, 0.9649, 0.1521], ["O", 0.3341, 0.5393, 0.9998], ["O", 0.0606, 0.7551, 0.0334], ["Ga", 0.9873, 0.9795, 0.2567], ["O", 0.8513, 0.7041, 0.6531], ["O", 0.8528, 0.4649, 0.5156], ["Ga", 0.9005, 0.8041, 0.0351], ["Ga", 0.3425, 0.6345, 0.1378], ["O", 0.6597, 0.3155, 0.8093], ["O", 0.1206, 0.9, 0.2838], ["O", 0.05, 0.6638, 0.3011], ["O", 0.1029, 0.711, 0.7907], ["Ga", 0.4419, 0.0005, 0.1715], ["Ga", 0.0092, 0.7198, 0.6561], ["O", 0.3198, 0.0431, 0.2632], ["O", 0.5808, 0.344, 0.1242], ["O", 0.7506, 0.449, 0.0046], ["O", 0.7875, 0.2305, 0.5955], ["O", 0.2429, 0.0111, 0.636], ["Ga", 0.3368, 0.1675, 0.3522], ["O", 0.0384, 0.8871, 0.6543], ["O", 0.135, 0.3379, 0.095], ["Ga", 0.9848, 0.327, 0.0579], ["O", 0.8215, 0.9234, 0.543], ["Ga", 0.3349, 0.5258, 0.3642], ["O", 0.615, 0.323, 0.493], ["O", 0.8376, 0.6517, 0.0113], ["Ga", 0.7298, 0.3709, 0.1378], ["O", 0.4681, 0.15, 0.1009], ["O", 0.1302, 0.1449, 0.7486], ["O", 0.3562, 0.3374, 0.1089], ["Ga", 0.1189, 0.2297, 0.8819], ["O", 0.4045, 0.07, 0.8143], ["Ga", 0.3846, 0.8523, 0.9435], ["O", 0.8614, 0.2872, 0.1556], ["O", 0.7223, 0.4723, 0.2588], ["Ga", 0.3324, 0.4035, 0.9148], ["O", 0.6381, 0.5587, 0.4287], ["O", 0.7304, 0.0656, 0.9359], ["Ga", 0.6741, 0.4706, 0.8358], ["O", 0.5336, 0.9029, 0.9002], ["O", 0.1888, 0.3718, 0.8432], ["O", 0.2886, 0.7764, 0.6284], ["O", 0.2451, 0.5347, 0.6903], ["O", 0.6092, 0.6013, 0.9139], ["O", 0.9907, 0.3031, 0.3742], ["O", 0.2877, 0.9114, 0.4532], ["O", 0.9772, 0.2396, 0.9332], ["Ga", 0.1089, 0.2066, 0.3487], ["Ga", 0.0888, 0.7669, 0.1927], ["O", 0.004, 0.5448, 0.675], ["Ga", 0.9992, 0.4055, 0.493], ["Ga", 0.448, 0.7672, 0.6478], ["O", 0.4204, 0.272, 0.9063], ["Ga", 0.4618, 0.2959, 0.5012], ["O", 0.2334, 0.2791, 0.283], ["O", 0.104, 0.5086, 0.4543], ["O", 0.4337, 0.3199, 0.6579], ["Ga", 0.6808, 0.6902, 0.0225], ["O", 0.2605, 0.6541, 0.4041], ["O", 0.6822, 0.8434, 0.3681], ["Si", 0.1226, 0.6378, 0.4139], ["Ga", 0.7474, 0.9734, 0.4099], ["Ga", 0.7444, 0.8216, 0.6352], ["O", 0.0772, 0.3299, 0.6124], ["O", 0.2102, 0.1744, 0.4609], ["Ga", 0.4494, 0.613, 0.9108], ["O", 0.7696, 0.2708, 0.3733], ["O", 0.6371, 0.695, 0.175]]}, "structure_after_r2scan": {"lattice_angstrom": [[11.84, 0.118, -0.157], [0.118, 11.72, -0.119], [-0.157, -0.119, 11.715]], "sites_fractional": [["O", 0.2504, 0.4958, 0.2234], ["O", 0.4372, 0.4805, 0.8114], ["O", 0.2233, 0.1336, 0.9391], ["O", 0.4345, 0.7268, 0.03], ["O", 0.3929, 0.7278, 0.8097], ["O", 0.0872, 0.7334, 0.5141], ["O", 0.8659, 0.0829, 0.7505], ["Ga", 0.0923, 0.8276, 0.8972], ["O", 0.2536, 0.7544, 0.1851], ["O", 0.4477, 0.578, 0.2566], ["O", 0.0274, 0.1305, 0.2332], ["O", 0.4227, 0.1406, 0.4868], ["O", 0.3628, 0.9737, 0.0356], ["O", 0.4433, 0.862, 0.2641], ["Ga", 0.8872, 0.2015, 0.2917], ["O", 0.9748, 0.4716, 0.0318], ["Ga", 0.5469, 0.9868, 0.769], ["Ga", 0.3696, 0.0096, 0.5499], ["Si", 0.8642, 0.5189, 0.9731], ["Ga", 0.2391, 0.0384, 0.795], ["O", 0.3785, 0.4293, 0.4746], ["Ga", 0.8483, 0.544, 0.6682], ["Ga", 0.3877, 0.4751, 0.6474], ["Ga", 0.2847, 0.8803, 0.2957], ["Ga", 0.5142, 0.2631, 0.7796], ["Si", 0.4725, 0.271, 0.1661], ["Ga", 0.1218, 0.1688, 0.5919], ["O", 0.6086, 0.7527, 0.6072], ["O", 0.0035, 0.096, 0.5232], ["Ga", 0.602, 0.5758, 0.2732], ["Ga", 0.7437, 0.1896, 0.7403], ["Ga", 0.6443, 0.959, 0.0096], ["O", 0.9393, 0.8833, 0.8989], ["O", 0.4579, 0.2547, 0.3031], ["Ga", 0.7359, 0.4299, 0.414], ["Si", 0.2383, 0.3656, 0.1762], ["Ga", 0.6055, 0.6003, 0.5749], ["O", 0.7046, 0.9125, 0.7595], ["O", 0.2286, 0.8924, 0.866], ["O", 0.7399, 0.8323, 0.0115], ["Ga", 0.1767, 0.8726, 0.5609], ["O", 0.6907, 0.5207, 0.6789], ["Ga", 0.2498, 0.6856, 0.7406], ["O", 0.8407, 0.5113, 0.8338], ["Si", 0.7071, 0.2167, 0.4854], ["O", 0.8564, 0.0439, 0.3198], ["Ga", 0.8192, 0.9781, 0.8538], ["O", 0.4737, 0.9258, 0.6372], ["O", 0.6601, 0.094, 0.454], ["O", 0.936, 0.8566, 0.1748], ["Ga", 0.5954, 0.8345, 0.2496], ["Ga", 0.123, 0.4453, 0.7108], ["O", 0.5963, 0.1314, 0.7345], ["Ga", 0.9354, 0.0095, 0.6227], ["Ga", 0.3764, 0.1242, 0.9653], ["O", 0.4557, 0.6087, 0.6067], ["O", 0.5975, 0.9624, 0.1562], ["O", 0.3394, 0.5384, 0.9992], ["O", 0.0618, 0.7521, 0.0291], ["Ga", 0.9893, 0.979, 0.257], ["O", 0.8526, 0.7072, 0.6545], ["O", 0.853, 0.4659, 0.5167], ["Ga", 0.9011, 0.8008, 0.0323], ["Ga", 0.347, 0.6371, 0.1345], ["O", 0.6621, 0.3207, 0.8093], ["O", 0.1227, 0.8997, 0.2842], ["O", 0.0528, 0.664, 0.2949], ["O", 0.1051, 0.7102, 0.7871], ["Ga", 0.4406, 0.9975, 0.1703], ["Ga", 0.0094, 0.7236, 0.6521], ["O", 0.318, 0.0415, 0.2591], ["O", 0.5811, 0.3376, 0.1311], ["O", 0.7501, 0.4482, 0.0059], ["O", 0.7841, 0.2301, 0.5989], ["O", 0.2383, 0.0137, 0.6329], ["Ga", 0.3334, 0.1642, 0.3528], ["O", 0.0405, 0.8891, 0.656], ["O", 0.1362, 0.3285, 0.0951], ["Ga", 0.9838, 0.3191, 0.0638], ["O", 0.8206, 0.926, 0.5489], ["Ga", 0.3355, 0.5272, 0.3594], ["O", 0.6153, 0.3254, 0.4893], ["O", 0.8381, 0.649, 0.0187], ["Ga", 0.7287, 0.3684, 0.1366], ["O", 0.4693, 0.1462, 0.1009], ["O", 0.124, 0.147, 0.7471], ["O", 0.3572, 0.3339, 0.1128], ["Ga", 0.118, 0.235, 0.8811], ["O", 0.3984, 0.0606, 0.8152], ["Ga", 0.3864, 0.8528, 0.9392], ["O", 0.8588, 0.2812, 0.1549], ["O", 0.722, 0.4715, 0.2587], ["Ga", 0.3338, 0.4048, 0.9094], ["O", 0.6355, 0.5581, 0.4296], ["O", 0.7315, 0.0644, 0.9484], ["Ga", 0.6813, 0.4747, 0.8359], ["O", 0.535, 0.9031, 0.9029], ["O", 0.1882, 0.3753, 0.8422], ["O", 0.288, 0.7775, 0.6274], ["O", 0.2465, 0.5354, 0.6861], ["O", 0.6102, 0.6024, 0.9136], ["O", 0.9899, 0.3055, 0.3705], ["O", 0.2885, 0.9093, 0.4523], ["O", 0.9774, 0.2407, 0.931], ["Ga", 0.1098, 0.212, 0.3406], ["Ga", 0.0913, 0.7662, 0.1895], ["O", 0.0057, 0.5456, 0.672], ["Ga", 0.9996, 0.41, 0.4908], ["Ga", 0.4468, 0.7688, 0.6467], ["O", 0.4214, 0.2716, 0.9031], ["Ga", 0.4646, 0.2954, 0.4938], ["O", 0.2352, 0.2825, 0.2866], ["O", 0.1021, 0.5106, 0.4509], ["O", 0.4389, 0.322, 0.6521], ["Ga", 0.6823, 0.6897, 0.0266], ["O", 0.2594, 0.6532, 0.4065], ["O", 0.687, 0.8433, 0.3709], ["Si", 0.1229, 0.6383, 0.4108], ["Ga", 0.7526, 0.9742, 0.411], ["Ga", 0.7425, 0.8246, 0.6353], ["O", 0.0825, 0.3313, 0.6063], ["O", 0.204, 0.1657, 0.4559], ["Ga", 0.451, 0.6122, 0.9102], ["O", 0.7719, 0.2708, 0.3757], ["O", 0.6349, 0.6929, 0.1767]]}, "run_times": ["r²SCAN and HSE06 on the channel's crystal in our DFT code (4 atoms): 11 s on 16 vCPUs (Intel Xeon).", "melt, quench and vibrations of the glass with PET-MAD, 6 runs (125 atoms): 2,671 to 3,158 s each on 4 vCPUs (AMD EPYC).", "r²SCAN relaxation of the glass in our DFT code, 6 runs (125 atoms): 157 to 601 s each on 16 vCPUs (AMD EPYC, Intel Xeon).", "levels of the glass in our DFT code, once with HSE06 and twice with dielectric-dependent PBE0, 6 runs (125 atoms): 372 to 672 s each on 16 vCPUs (AMD EPYC).", "melt and quench of the insulator on the channel with PET-MAD, 10 runs (307 atoms): 683 to 2,522 s each on 16 vCPUs (AMD EPYC, Intel Xeon).", "r²SCAN relaxation of the stack in our DFT code, 10 runs (397 atoms): 315 to 1,356 s each on 16 vCPUs (AMD EPYC, Intel Xeon)."]}